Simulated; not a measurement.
{"material": "amorphous La₀.₆Ta₀.₄O₁.₉ on monolayer MoS₂", "family": "amorphous insulators on monolayer channels", "design": {"channel": "MoS2", "host": "La", "guest": "Ta", "share": 0.4, "nitrogen": 0}, "what": "one periodic stack of amorphous La₀.₆Ta₀.₄O₁.₉ and monolayer MoS₂, with two interfaces", "formula": "La22Mo12Ta14H8O72S24", "method": "A stack is periodic, with one perfect trigonal prismatic sheet of 12 formula units between the two faces of a film of the insulator. The film was melted and quenched alone by the learned potential PET-MAD, with every mass set to 25 u, and four hydrogens on each face, which extra anions balance (two H₂O in an oxide). Restraints kept it within 21 Å, the anions apart, and each hydrogen on an anion near its face. That potential, with D3's dispersion, laid the sheet on the film and set the stack's height. Then r²SCAN+rVV10 relaxed its atoms for up to about eight steps at Γ, and r²SCAN at one other k-point lined up the sheet and the film's middle by the potentials at their atoms. The insulator's edges are medians over 6 cells of the glass alone, which PET-MAD quenched and r²SCAN relaxed. They are from PBE0 with 1/ε∞ of exact exchange, in one snapshot of PET-MAD's zero-point and 300 K vibrations. The sheet is cut from the 2H crystal, as r²SCAN+rVV10 relaxes that. Its edges are the free sheet's in HSE06, each moved as spin–orbit coupling moves r²SCAN's. The code is our DFT code, but for the crystal, the spin–orbit shifts and the glass's ε∞, which are VASP's.", "check_against_measurements": {"summary": "This method failed its check, against 20 barriers for holes by photoemission on MoS₂ and WS₂ of one or more layers. A change of insulator was 1.31 eV off (root mean square), where 0.5 was allowed and predicting no change gives 1.28. The values were 1.0 eV off, and the worst, one each of TiO₂ and ZnO, 2.5 eV. Three changes of channel on silica were 0.95 eV off, against 0.57. Six conduction edges by internal photoemission were from 0.4 eV too low to 1.4 eV too high. These figures are from before hydrogen was tethered to the anions in the melt. The channel's gap, which the barrier for electrons subtracts, is unchecked, as are the density, the permittivity and the bonds.", "properties": {}}, "caveats": ["The barriers rest on the dipoles of the film's faces, which the potential and the assumed amount of hydrogen set, and the standard errors leave that out. The potential feels no long-range field, and nothing keeps a film unpolarised. So a stack's barriers are for the film's middle, between faces whose own can differ by 2 eV. An insulator that is grown on a sheet may meet it quite differently, and its screening of the sheet's gap isn't included.", "A stack has a gap if r²SCAN gives it over 0.3 eV at its one k-point. The others are averaged in, and the mean is unsound if they are the majority.", "By our own rule, a cell is partly crystallised if its cations' strongest Bragg peak is over half a perfect crystal's. Glassy ones have 0.15 to 0.4 of it, and some lie between.", "The hybrid's gaps of these glasses can miss those of real films by about 2 eV either way. Silica's is 9.9 eV against a measured 8.9 (Afanas'ev and Stesmans, 2000).", "The quick quench leaves defects in some films, such as molecules of water, or silicon with under four anions."], "this_stack": {"electron_barrier_ev": 2.819, "hole_barrier_ev": 0.966, "r2scan_gap_at_one_k_point_ev": 1.945}, "mean_of_all_stacks": {"electron_barrier_ev": 3.2, "hole_barrier_ev": 0.585, "percent_with_a_gap": 100.0}, "partly_crystallised": false, "strongest_bragg_peak_of_the_cations": 0.258, "closest_pair_across_without_hydrogen": {"atoms": "S–O", "angstrom": 2.78}, "hydrogens_on_no_anion": 0, "oxygens_with_two_or_more_hydrogens": 0, "quench_ps": 14.7, "structure_from_learned_potential": {"lattice_angstrom": [[11.0, 0.0, 0.0], [-5.5, 9.526, 0.0], [0.0, 0.0, 25.552]], "sites_fractional": [["Mo", 0.1526, 0.6537, 0.0474], ["S", 0.8194, 0.3183, 0.9869], ["S", 0.8194, 0.321, 0.1084], ["Mo", 0.3205, 0.9883, 0.0483], ["S", 0.9866, 0.654, 0.9862], ["S", 0.985, 0.6521, 0.1073], ["Mo", 0.1535, 0.1523, 0.0494], ["S", 0.8194, 0.8198, 0.9875], ["S", 0.821, 0.8198, 0.1097], ["Mo", 0.3192, 0.4852, 0.049], ["S", 0.9866, 0.1502, 0.9893], ["S", 0.9859, 0.1531, 0.1099], ["Mo", 0.4873, 0.8219, 0.0483], ["S", 0.1527, 0.4849, 0.9878], ["S", 0.1522, 0.4875, 0.109], ["Mo", 0.486, 0.3195, 0.0481], ["S", 0.1542, 0.988, 0.9877], ["S", 0.1534, 0.9856, 0.1094], ["Mo", 0.6554, 0.6539, 0.049], ["S", 0.3176, 0.3189, 0.9882], ["S", 0.3205, 0.3202, 0.1099], ["Mo", 0.8192, 0.9854, 0.049], ["S", 0.4881, 0.6527, 0.9895], ["S", 0.4873, 0.6545, 0.1092], ["Mo", 0.6523, 0.1532, 0.0481], ["S", 0.3205, 0.8228, 0.9874], ["S", 0.3192, 0.8202, 0.1087], ["Mo", 0.8194, 0.4864, 0.0469], ["S", 0.4869, 0.1538, 0.9868], ["S", 0.4868, 0.1539, 0.1091], ["Mo", 0.9868, 0.8202, 0.0479], ["S", 0.6519, 0.4876, 0.9872], ["S", 0.6545, 0.4868, 0.1088], ["Mo", 0.9857, 0.3185, 0.0484], ["S", 0.6545, 0.9879, 0.9873], ["S", 0.6525, 0.9875, 0.1094], ["Ta", 0.8332, 0.5321, 0.8089], ["O", 0.0661, 0.1427, 0.5344], ["La", 0.3269, 0.8859, 0.8427], ["La", 0.7238, 0.4949, 0.679], ["La", 0.6237, 0.0907, 0.3212], ["O", 0.0241, 0.9432, 0.7278], ["O", 0.8925, 0.0915, 0.7963], ["O", 0.7595, 0.9866, 0.6775], ["O", 0.6318, 0.5849, 0.3052], ["La", 0.4714, 0.5737, 0.6075], ["O", 0.4755, 0.6188, 0.7928], ["La", 0.5491, 0.8355, 0.7536], ["O", 0.4039, 0.999, 0.7404], ["O", 0.7836, 0.7239, 0.6447], ["O", 0.4737, 0.3609, 0.8818], ["O", 0.5439, 0.2433, 0.681], ["O", 0.2808, 0.7265, 0.7805], ["O", 0.644, 0.8445, 0.4461], ["O", 0.2505, 0.3284, 0.8268], ["O", 0.8674, 0.6081, 0.3595], ["O", 0.9792, 0.0013, 0.6255], ["La", 0.1508, 0.0274, 0.475], ["O", 0.7809, 0.638, 0.8494], ["La", 0.3335, 0.426, 0.7397], ["O", 0.4837, 0.0365, 0.2529], ["O", 0.6314, 0.7905, 0.5524], ["Ta", 0.1022, 0.4294, 0.3501], ["Ta", 0.4751, 0.2533, 0.4311], ["O", 0.3332, 0.2647, 0.4708], ["O", 0.0409, 0.2477, 0.3197], ["Ta", 0.8593, 0.8862, 0.6855], ["O", 0.5538, 0.9357, 0.8331], ["La", 0.1255, 0.6376, 0.7125], ["O", 0.0088, 0.97, 0.285], ["O", 0.9205, 0.6312, 0.7483], ["O", 0.4713, 0.3672, 0.3739], ["O", 0.495, 0.8719, 0.3574], ["O", 0.6781, 0.3505, 0.2934], ["O", 0.8902, 0.8607, 0.4769], ["O", 0.4204, 0.7414, 0.6692], ["O", 0.3435, 0.6652, 0.8851], ["O", 0.8061, 0.0971, 0.3833], ["La", 0.763, 0.1472, 0.8517], ["Ta", 0.344, 0.2238, 0.8375], ["O", 0.1183, 0.4371, 0.7515], ["O", 0.8051, 0.1108, 0.492], ["Ta", 0.9191, 0.0419, 0.3223], ["La", 0.1388, 0.4841, 0.8416], ["O", 0.7697, 0.0093, 0.283], ["O", 0.0313, 0.4026, 0.4184], ["O", 0.7237, 0.8563, 0.8701], ["La", 0.9315, 0.2309, 0.718], ["Ta", 0.6652, 0.4725, 0.3483], ["O", 0.6721, 0.6008, 0.4119], ["La", 0.2867, 0.812, 0.3934], ["O", 0.7024, 0.1664, 0.7582], ["La", 0.0222, 0.7587, 0.2884], ["O", 0.507, 0.9879, 0.599], ["O", 0.363, 0.0668, 0.4163], ["O", 0.6657, 0.3132, 0.3965], ["La", 0.5475, 0.6012, 0.8719], ["O", 0.1754, 0.2346, 0.6802], ["Ta", 0.9729, 0.438, 0.6022], ["O", 0.3584, 0.7029, 0.5592], ["O", 0.4915, 0.1554, 0.8293], ["O", 0.3973, 0.599, 0.4647], ["O", 0.2643, 0.3851, 0.5755], ["O", 0.292, 0.5447, 0.3604], ["O", 0.0444, 0.6857, 0.2131], ["O", 0.1542, 0.568, 0.6281], ["Ta", 0.1395, 0.2039, 0.6037], ["O", 0.5157, 0.51, 0.6833], ["La", 0.1827, 0.3715, 0.4849], ["O", 0.8739, 0.6036, 0.4757], ["La", 0.5303, 0.2318, 0.5816], ["Ta", 0.8763, 0.7219, 0.4217], ["O", 0.0237, 0.4259, 0.5302], ["Ta", 0.4929, 0.7711, 0.4968], ["La", 0.8231, 0.3473, 0.4743], ["O", 0.0756, 0.8335, 0.4112], ["O", 0.2011, 0.0386, 0.8522], ["Ta", 0.8378, 0.0098, 0.4397], ["La", 0.9248, 0.9098, 0.8183], ["O", 0.2754, 0.1378, 0.6006], ["Ta", 0.5437, 0.1853, 0.7543], ["O", 0.58, 0.2662, 0.4931], ["O", 0.6683, 0.4073, 0.7713], ["O", 0.0391, 0.1207, 0.4301], ["La", 0.5419, 0.69, 0.3664], ["O", 0.0514, 0.6749, 0.8483], ["La", 0.7729, 0.0601, 0.5837], ["O", 0.9824, 0.2542, 0.6199], ["O", 0.755, 0.8059, 0.7487], ["O", 0.3732, 0.2328, 0.7612], ["Ta", 0.3586, 0.8116, 0.6163], ["O", 0.4097, 0.872, 0.4757], ["O", 0.9975, 0.2753, 0.8871], ["O", 0.8786, 0.3978, 0.8328], ["O", 0.8447, 0.8806, 0.3752], ["O", 0.7656, 0.2733, 0.5756], ["O", 0.9007, 0.4096, 0.6774], ["O", 0.0564, 0.5452, 0.3169], ["La", 0.8104, 0.685, 0.5537], ["O", 0.9053, 0.5671, 0.5969], ["La", 0.246, 0.0539, 0.6889], ["O", 0.2548, 0.8821, 0.3127], ["O", 0.6154, 0.4799, 0.5828], ["O", 0.2206, 0.8423, 0.6457], ["H", 0.0668, 0.6146, 0.2039], ["H", 0.3304, 0.9305, 0.2863], ["H", 0.4608, 0.0226, 0.2163], ["H", 0.6573, 0.3606, 0.2576], ["H", 0.3355, 0.6721, 0.9224], ["H", 0.6497, 0.8786, 0.8599], ["H", 0.0201, 0.6742, 0.8838], ["H", 0.0478, 0.2288, 0.8977]]}, "structure_after_r2scan": {"lattice_angstrom": [[11.0, 0.0, 0.0], [-5.5, 9.526, 0.0], [0.0, 0.0, 25.552]], "sites_fractional": [["Mo", 0.1117, 0.5995, 0.0537], ["S", 0.7789, 0.2649, 0.991], ["S", 0.779, 0.2656, 0.1135], ["Mo", 0.2784, 0.9339, 0.0538], ["S", 0.9462, 0.6001, 0.9917], ["S", 0.9431, 0.5968, 0.1137], ["Mo", 0.1119, 0.0992, 0.0532], ["S", 0.7794, 0.7657, 0.9925], ["S", 0.78, 0.7668, 0.1151], ["Mo", 0.2786, 0.4322, 0.0535], ["S", 0.9448, 0.098, 0.9919], ["S", 0.9455, 0.0999, 0.1142], ["Mo", 0.4459, 0.767, 0.0535], ["S", 0.1136, 0.4347, 0.9924], ["S", 0.1114, 0.432, 0.1145], ["Mo", 0.4455, 0.2668, 0.0528], ["S", 0.1117, 0.9324, 0.9922], ["S", 0.1117, 0.933, 0.1148], ["Mo", 0.6138, 0.5993, 0.0542], ["S", 0.278, 0.2658, 0.9917], ["S", 0.2789, 0.2657, 0.1144], ["Mo", 0.7786, 0.9325, 0.0534], ["S", 0.4474, 0.599, 0.9934], ["S", 0.4456, 0.5996, 0.1147], ["Mo", 0.6119, 0.0989, 0.0526], ["S", 0.2778, 0.768, 0.9932], ["S", 0.2789, 0.767, 0.1148], ["Mo", 0.7786, 0.432, 0.0523], ["S", 0.4445, 0.0994, 0.9916], ["S", 0.4465, 0.1006, 0.114], ["Mo", 0.9458, 0.7657, 0.0537], ["S", 0.6129, 0.4337, 0.9922], ["S", 0.613, 0.4315, 0.1145], ["Mo", 0.9459, 0.2659, 0.0525], ["S", 0.6121, 0.932, 0.9917], ["S", 0.6122, 0.9336, 0.1145], ["Ta", 0.843, 0.5475, 0.8088], ["O", 0.0901, 0.1583, 0.5275], ["La", 0.337, 0.9024, 0.8378], ["La", 0.7322, 0.5074, 0.6776], ["La", 0.6567, 0.1274, 0.3182], ["O", 0.036, 0.9581, 0.7253], ["O", 0.9068, 0.1062, 0.7947], ["O", 0.7683, 0.9993, 0.678], ["O", 0.6406, 0.5989, 0.2957], ["La", 0.4778, 0.5866, 0.6044], ["O", 0.4878, 0.6339, 0.7914], ["La", 0.5642, 0.8527, 0.7517], ["O", 0.4114, 0.012, 0.7439], ["O", 0.7956, 0.7359, 0.6442], ["O", 0.4806, 0.3753, 0.8869], ["O", 0.5478, 0.2533, 0.6818], ["O", 0.2852, 0.7341, 0.7801], ["O", 0.6508, 0.8544, 0.4427], ["O", 0.2702, 0.3546, 0.8288], ["O", 0.8729, 0.6206, 0.3543], ["O", 0.9797, 0.0121, 0.6209], ["La", 0.1618, 0.0392, 0.4639], ["O", 0.7856, 0.6494, 0.8495], ["La", 0.344, 0.4363, 0.7381], ["O", 0.5185, 0.072, 0.248], ["O", 0.6474, 0.8177, 0.5521], ["Ta", 0.1394, 0.4691, 0.3534], ["Ta", 0.4889, 0.262, 0.4248], ["O", 0.3447, 0.2743, 0.4628], ["O", 0.0605, 0.2858, 0.3219], ["Ta", 0.8702, 0.8992, 0.6839], ["O", 0.5648, 0.9486, 0.8328], ["La", 0.1307, 0.6471, 0.7108], ["O", 0.0518, 0.0167, 0.2948], ["O", 0.928, 0.6453, 0.7477], ["O", 0.4796, 0.3642, 0.3645], ["O", 0.5141, 0.905, 0.3485], ["O", 0.6996, 0.3725, 0.2867], ["O", 0.9016, 0.8742, 0.474], ["O", 0.4334, 0.7582, 0.6687], ["O", 0.3505, 0.6774, 0.8869], ["O", 0.8101, 0.1126, 0.389], ["La", 0.7773, 0.1601, 0.8491], ["Ta", 0.3561, 0.2407, 0.84], ["O", 0.1297, 0.4479, 0.7506], ["O", 0.8211, 0.1228, 0.4956], ["Ta", 0.9553, 0.0792, 0.3327], ["La", 0.15, 0.4984, 0.8398], ["O", 0.797, 0.0253, 0.2926], ["O", 0.0589, 0.4295, 0.4194], ["O", 0.7389, 0.8751, 0.8713], ["La", 0.9444, 0.2442, 0.7146], ["Ta", 0.6698, 0.4873, 0.3409], ["O", 0.674, 0.6138, 0.4021], ["La", 0.299, 0.8236, 0.3824], ["O", 0.7124, 0.1797, 0.7573], ["La", 0.0365, 0.7939, 0.2903], ["O", 0.5097, 0.007, 0.6004], ["O", 0.3767, 0.074, 0.4121], ["O", 0.6825, 0.3287, 0.3914], ["La", 0.5526, 0.6157, 0.8701], ["O", 0.1816, 0.2448, 0.6777], ["Ta", 0.983, 0.4525, 0.5998], ["O", 0.372, 0.7287, 0.5584], ["O", 0.5015, 0.1732, 0.8307], ["O", 0.4326, 0.5854, 0.4856], ["O", 0.2684, 0.3956, 0.5765], ["O", 0.3291, 0.5782, 0.3677], ["O", 0.0487, 0.7185, 0.2109], ["O", 0.1655, 0.5846, 0.626], ["Ta", 0.1435, 0.2088, 0.6007], ["O", 0.524, 0.5233, 0.6807], ["La", 0.2017, 0.3887, 0.4864], ["O", 0.8689, 0.6105, 0.4723], ["La", 0.5382, 0.2512, 0.5773], ["Ta", 0.8776, 0.7299, 0.4172], ["O", 0.0339, 0.4424, 0.5284], ["Ta", 0.5029, 0.7719, 0.4962], ["La", 0.8347, 0.3595, 0.4715], ["O", 0.0778, 0.8393, 0.404], ["O", 0.2087, 0.0589, 0.8553], ["Ta", 0.8399, 0.0165, 0.4429], ["La", 0.9355, 0.92, 0.8158], ["O", 0.2837, 0.1485, 0.5996], ["Ta", 0.5549, 0.202, 0.7547], ["O", 0.5903, 0.2735, 0.4885], ["O", 0.6777, 0.419, 0.7714], ["O", 0.0388, 0.1195, 0.4149], ["La", 0.5959, 0.7521, 0.3497], ["O", 0.0593, 0.6992, 0.8466], ["La", 0.7677, 0.0722, 0.5866], ["O", 0.9895, 0.2658, 0.6163], ["O", 0.7668, 0.8186, 0.7475], ["O", 0.3817, 0.2468, 0.7632], ["Ta", 0.365, 0.8263, 0.6173], ["O", 0.3944, 0.8368, 0.4652], ["O", 0.0096, 0.2842, 0.8895], ["O", 0.892, 0.4161, 0.8337], ["O", 0.8496, 0.8856, 0.3736], ["O", 0.7738, 0.2934, 0.5745], ["O", 0.9124, 0.4239, 0.676], ["O", 0.1075, 0.6041, 0.3265], ["La", 0.8246, 0.7026, 0.5525], ["O", 0.9185, 0.5842, 0.5952], ["La", 0.2618, 0.0712, 0.6878], ["O", 0.2724, 0.9147, 0.3026], ["O", 0.6261, 0.496, 0.5813], ["O", 0.2252, 0.8543, 0.6477], ["H", 0.0934, 0.6634, 0.2054], ["H", 0.3545, 0.9701, 0.2797], ["H", 0.4882, 0.0637, 0.2123], ["H", 0.6753, 0.3759, 0.2507], ["H", 0.3418, 0.6867, 0.924], ["H", 0.6631, 0.8947, 0.8611], ["H", 0.0287, 0.7021, 0.8818], ["H", 0.067, 0.2408, 0.8912]]}, "definitions": "The barrier for holes is the channel's valence edge less the insulator's, and that for electrons is the insulator's conduction edge less the channel's. By our own rule, the glass's valence edge passes over one filled level for every 20 anions, which in oxides usually puts it 0.2 to 0.7 eV under the highest, and with nitrogen can put it further. Its conduction edge passes over up to as many empty levels that are spread over fewer than ten atoms.", "run_times": ["r²SCAN and HSE06 on the channel in our DFT code, 2 runs (3 to 12 atoms): 8 to 30 s each on 16 vCPUs (AMD EPYC, Intel Xeon).", "melt, quench and vibrations of the glass with PET-MAD, 6 runs (93 atoms): 707 to 1,874 s each on 4 vCPUs (AMD EPYC, Intel Xeon).", "r²SCAN relaxation of the glass in our DFT code, 6 runs (93 atoms): 169 to 746 s each on 16 vCPUs (AMD EPYC, Intel Xeon).", "levels of the glass in our DFT code, once with HSE06 and twice with dielectric-dependent PBE0, 6 runs (93 atoms): 213 to 417 s each on 16 vCPUs (AMD EPYC, Intel Xeon).", "melt and quench of the film with PET-MAD, 16 runs (116 atoms): 1,809 to 2,712 s each on 4 vCPUs (AMD EPYC).", "relaxation of the sheet on the film with PET-MAD and D3, 16 runs (152 atoms): 348 to 884 s each on 4 vCPUs (AMD EPYC).", "r²SCAN+rVV10 relaxation of the stack in our DFT code, 16 runs (152 atoms): 69 to 183 s each on 16 vCPUs (AMD EPYC, Intel Xeon)."]}